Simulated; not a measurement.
{"formula": "Mo2C", "space_group": "P-3m1", "property": "electric field gradients and quadrupole couplings", "method": {"name": "r²SCAN", "program": "dft", "known_error": "In our tests on 74 crystals, 83 quadrupole couplings of various elements lay typically 10% from the measured ones, and within 25% four times in five, though small ones can be far off."}, "notes": ["The gradients are for atoms at rest. Vzz is the tensor's principal value of largest size. A coupling is the size of eQVzz/h, for the isotope's tabulated quadrupole moment Q (Stone, IAEA, INDC(NDS)-0833, 2021)."], "caution": "Some of these results are doubtful; see the notes after them.", "structure": {"cell": {"a": 3.052, "c": 4.645}, "sites": [["Mo", "2d", "1/3", "2/3", 0.2505], ["C", "1a", 0, 0, 0]], "relaxed_in": "r²SCAN", "starting_structure": "a calculated one from the Materials Project"}, "values": {"sites": {"Mo": {"Vzz_1e21_V_per_m2": -3.54, "asymmetry": 0.0, "Vzz_axis": "along c", "isotope": "95Mo", "quadrupole_coupling_size_MHz": 1.88, "highest_NQR_line_MHz": 0.565}, "C": {"Vzz_1e21_V_per_m2": 0.01}}}, "ground_state": {"method": "r²SCAN", "program": "dft", "energy_above_hull_meV_per_atom": 66, "magnetic_order": "none"}, "notes_on_the_results": {"notes": ["By Löwdin's projections, Mo's d orbitals hold 5.10 electrons, and dxy + dx²−y² − (dxz + dyz)/2 − dz² is −0.06, with z along the axis of Vzz. These counts move charge from anions to cations, so they compare only between sites with like neighbours, and to about 0.03 electron. A positive imbalance makes Vzz more positive, but uneven p orbitals, which aren't counted, often outweigh it.", "At C, a coarser mesh of k-points may change the gradient by up to a quarter, or by 0.04 × 10²¹ V/m² where it is small.", "At C the asymmetry comes out as 0.00. Only Vzz is given as a value, and it shows only that the gradient is near zero, since in a metal so small a one may be mostly the k-mesh's noise.", "The remaining notes are on the crystal's structure and ground state.", "The crystal lies 66 meV per atom above another structure of this formula, one from the Materials Project in space group Pbcn."]}, "run_times": {"this_property": ["r²SCAN single point with electric field gradients (3 atoms, 28,800 k-points): 14 s on 16 vCPUs (AMD EPYC).", "r²SCAN single point with electric field gradients (3 atoms, 12,348 k-points): 19 s on 4 vCPUs (AMD EPYC).", "r²SCAN single point (3 atoms, 6,776 k-points): 14 s on 4 vCPUs (AMD EPYC).", "Together these used 5.9 vCPU-minutes."]}}